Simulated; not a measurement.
{"formula": "Ce3Pt3In2Sn", "space_group": "Amm2", "property": "Bader charges", "method": {"name": "r²SCAN, with Bader's analysis of the density", "program": "our DFT code", "known_error": "In our tests on over 100 crystals, our DFT code's and VASP's mean charges of an element differed by 0.01 e in the median, and by about 0.3 e at most, in perchlorates, where our DFT code's match a calculation with all the electrons."}, "notes": ["Sites are numbered by element in the order of the structure's list, and are given only where an element's atoms differ by 0.05 e or more.", "A Bader charge is not an oxidation state: in a salt it's usually smaller, and in an alloy it also counts how the atoms share the space.", "Our own script averages the atoms' charges, and gives any maximum of the density on a bond between two like atoms of a non-metal or metalloid to those atoms.", "Electrons between the atoms, as in an electride, count as an atom's unless the density has a maximum there.", "The values leave out spin–orbit coupling.", "The remaining notes are on the crystal's structure and ground state.", "r²SCAN leaves the 4f electron of trivalent Ce at the Fermi level, which can make an insulator a metal. A partly filled 4f shell has several states in r²SCAN, and a calculation can end in one that is up to 0.1 eV per atom above the lowest.", "r²SCAN can give a metal moments that are too large, or that the real one lacks, and can choose the wrong order."], "caution": "The crystal's structure or ground state is in some doubt; see the notes after the results.", "structure": {"cell": {"a": 4.143, "b": 13.192, "c": 7.607}, "sites": [["Ce", "2a", 0, 0, 0], ["Ce", "4d", 0, 0.2076, 0.3789], ["Pt", "2a", 0, 0, 0.5819], ["Pt", "4e", 0.5, 0.1669, 0.0859], ["In", "4e", 0.5, 0.124, 0.7109], ["Sn", "2b", 0.5, 0, 0.3374]], "relaxed_in": "r²SCAN", "starting_structure": "a calculated one from the Open Quantum Materials Database"}, "values": {"mean_charges_e": {"Ce": 1.5, "Pt": -1.59, "In": 0.14, "Sn": -0.01}, "charges_of_unlike_sites_e": {"Pt1": -1.51, "Pt2": -1.62}, "mean_basin_volumes_Å3": {"Ce": 20.7, "Pt": 26.7, "In": 21.3, "Sn": 23.1}}, "ground_state": {"method": "r²SCAN", "program": "our DFT code", "energy_above_hull_meV_per_atom": 0, "magnetic_order": "antiferromagnetic", "kind_of_order_is_decided_in_this_method": false}, "notes_on_the_results": {"notes": ["The remaining notes are on the crystal's structure and ground state.", "The magnetic order is undecided, since the lowest states are too close to rank with confidence."]}, "run_times": {"this_property": ["Our DFT code, r²SCAN single point with Bader charges (18 atoms, 240 k-points, spin-polarised): 11 min on 16 vCPUs (Intel Xeon)."]}}